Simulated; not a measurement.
{"formula": "MnTiO3", "space_group": "R3c", "property": "electronic permittivity and Born charges", "method": {"name": "HSE06 perturbation theory, with the ions held, on the structure from r²SCAN+U (U = 1.7 eV on Mn and 1.4 eV on Ti), in its magnetic order", "program": "dft", "known_error": "In our tests of HSE06 on 15 magnetic insulators, beside four in which it gave no value or didn't finish, the electronic permittivity was typically 6% from the measured one, and no crystal's mean error was much over 10%, except in two compounds of Eu, whose values were 20 and 51% too high."}, "notes": ["The indices and the reflectance, at normal incidence, hold well below the gap and above the vibrations, and the polarisability is by Clausius and Mossotti's relation. A single permittivity is a mean over directions, and the single index and the reflectance follow from the mean electronic permittivity. The principal indices are listed lowest first, and the birefringence is their spread.", "Tensors have x along a and y in the plane of a and b, and a Born tensor is that of the atom at its site's listed position, with a row for each direction of the field.", "The structure's stability wasn't tested in HSE06.", "The remaining notes are on the crystal's structure and ground state.", "The measured crystal that matches it was made under high pressure, and may be only metastable at normal pressure.", "A real form can lie above another if it is made at high pressure or temperature. DFT can also misrank two forms, as r²SCAN puts rutile above anatase, and hcp Co above bcc.", "In our tests on oxides of divalent Mn or Ni, the gap in r²SCAN with a U was mostly too narrow, by up to 1.8 eV.", "r²SCAN+U can choose the wrong magnetic order, or give one to a crystal that really has none."], "caution": "The crystal's structure or ground state is in some doubt; see the notes after the results.", "values": {"electronic_permittivity": 5.19, "refractive_index": 2.28, "principal_refractive_indices": [2.177, 2.328, 2.328], "birefringence": 0.151, "reflectance_below_the_gap": 0.152, "electronic_polarisability_Å3_per_formula_unit": 7.49, "electronic_permittivity_tensor": [[5.42, 0, 0], [0, 5.42, 0], [0, 0, 4.74]], "born_charges_e": [{"site": "Mn", "mean": 2.43, "tensor": [[2.55, 0.21, 0], [-0.21, 2.55, 0], [0, 0, 2.2]]}, {"site": "Ti", "mean": 5.68, "tensor": [[6.02, 0.66, 0], [-0.66, 6.02, 0], [0, 0, 4.99]]}, {"site": "O", "mean": -2.7, "tensor": [[-2.01, 0.35, 0.36], [0.3, -3.7, -1.22], [0.29, -1.09, -2.4]]}]}, "measured": ["Measured on MnTiO3 (pyrophanite): refractive index 2.48 (at 589 nm, single listed index).", "Measured on MnTiO3 (pyrophanite, R-3): size of the birefringence 0.27 (at 589 nm)."], "structure": {"cell": {"a": 5.203, "c": 13.777}, "sites": [["Mn", "6a", 0, 0, 0], ["Ti", "6a", 0, 0, 0.2219], ["O", "18b", 0.0568, 0.342, 0.2851]], "relaxed_in": "r²SCAN+U (U = 1.7 eV on Mn and 1.4 eV on Ti)", "starting_structure": "a measured one from the Crystallography Open Database"}, "ground_state": {"method": "r²SCAN+U", "program": "dft", "energy_above_hull_meV_per_atom": 37, "magnetic_order": "antiferromagnetic"}, "notes_on_the_results": {"notes": ["The remaining notes are on the crystal's structure and ground state.", "The crystal lies 37 meV per atom above another structure of this formula, a measured one (COD 9007384) in space group R-3."]}, "run_times": {"this_property": ["HSE06 single point (10 atoms, 50 k-points, spin-polarised): 27 s on 16 vCPUs (AMD EPYC).", "HSE06 DFPT permittivity and Born charges with their ground state (10 atoms, 50 k-points, spin-polarised): 5.8 min on 16 vCPUs (AMD EPYC).", "Together these used 1.7 vCPU-hours."]}}